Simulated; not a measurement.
{"formula": "SrLaPt2Ge4", "space_group": "Amm2", "property": "plasma frequency and Fermi velocity", "method": {"name": "r²SCAN", "program": "The DFT code and BoltzTraP2 26.3.1", "known_error": "In our tests on 28 metals, its plasma frequencies missed the measured ones by 13% in the median and were mostly too high, most of all in the magnets Fe and FeSn, at 1.7 and 2.6 times the measured."}, "notes": ["BoltzTraP2 interpolated the bands from 528 irreducible k-points. The sums over the Fermi surface are at 300 K, without spin–orbit coupling. The plasma frequency is Drude's, unscreened. All electrons are taken to have one mean free path λ, which isn't calculated. Correlations that make electrons heavier are left out."], "structure": {"cell": {"a": 4.38, "b": 4.472, "c": 17.514}, "sites": [["Sr", "2a", 0, 0, 0], ["La", "2b", 0.5, 0, 0.2162], ["Pt", "2a", 0, 0, 0.786], ["Pt", "2b", 0.5, 0, 0.4256], ["Ge", "2a", 0, 0, 0.3566], ["Ge", "2a", 0, 0, 0.6458], ["Ge", "2b", 0.5, 0, 0.5682], ["Ge", "2b", 0.5, 0, 0.8571]], "relaxed_in": "r²SCAN", "starting_structure": "a calculated one from the Open Quantum Materials Database"}, "values": {"plasma_frequency_eV": 4.41, "rms_fermi_velocity_1e5_m_per_s": 6.61, "resistivity_times_mean_free_path_1e-16_ohm_m2": 17.3, "lowest_plasma_frequency_eV": 2.46, "highest_plasma_frequency_eV": 5.33, "resistivity_times_mean_free_path_along_best_axis_1e-16_ohm_m2": 11.9, "resistivity_times_mean_free_path_along_worst_axis_1e-16_ohm_m2": 50.4}, "ground_state": {"method": "r²SCAN", "program": "dft", "energy_above_hull_meV_per_atom": 4, "magnetic_order": "none"}, "notes_on_the_results": {"notes": ["The plasma frequency is 5.33 eV along a, 4.90 along b and 2.46 along c, with a root mean square of 4.41. On their own k-mesh, these sums have 0.37 states per eV and atom at the Fermi level.", "The resistivity times λ is 11.9 × 10⁻¹⁶ Ω m² along a, 14.4 along b and 50.4 along c, with a harmonic mean of 17.3."]}, "run_times": {"this_property": ["r²SCAN single point with band energies (8 atoms, 270 k-points, bands at 88 k-points): 20 s on 4 vCPUs (AMD EPYC).", "r²SCAN single point with band energies, 4 runs (8 atoms, 270 k-points): from 11 s (bands at 216 k-points) to 25 s (bands at 320 k-points) on 16 vCPUs (AMD EPYC), summing to 79 s.", "BoltzTraP2, band interpolation and Boltzmann transport, 3 runs (8 atoms, 4 bands): from 4 s (88 irreducible k-points) to 4 s (528 irreducible k-points) on 4 vCPUs (AMD EPYC), summing to 12 s.", "Together these used 23 vCPU-minutes."]}}